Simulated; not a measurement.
{"formula": "Cs4Bi2O5", "space_group": "Cm", "property": "electric field gradients and quadrupole couplings", "method": {"name": "r²SCAN+rVV10", "program": "dft", "known_error": "In our tests on 74 crystals, 83 quadrupole couplings of various elements lay typically 10% from the measured ones, and within 25% four times in five, though small ones can be far off."}, "notes": ["The gradients are for atoms at rest. Vzz is the tensor's principal value of largest size. A coupling is the size of eQVzz/h, for the isotope's tabulated quadrupole moment Q (Stone, IAEA, INDC(NDS)-0833, 2021, and for Bi arXiv:2503.19488). A site's number counts its element's sites in the structure's order. The gradients are calculated with harder PAW data than usual, which can change the gradients at elements other than Bi by about a tenth.", "Spin–orbit coupling is left out, which can move the gradients at and beside Bi. In our tests it moved some heavy elements' by next to nothing, and Bi's in Bi₂Se₃ by over half.", "The remaining notes are on the crystal's structure and ground state.", "Without spin–orbit coupling, a wide gap in r²SCAN+rVV10 of an oxide of Bi is typically within about 10% of the measured edge of absorption."], "caution": "Some of these results are doubtful; see the notes after them.", "values": {"sites": {"Cs1": {"Vzz_1e21_V_per_m2": 17.3, "asymmetry": 0.18, "isotope": "133Cs", "quadrupole_coupling_size_MHz": 1.44, "highest_NQR_line_MHz": 0.307}, "Cs2": {"Vzz_1e21_V_per_m2": 21.8, "asymmetry": 0.23, "isotope": "133Cs", "quadrupole_coupling_size_MHz": 1.81, "highest_NQR_line_MHz": 0.386}, "Cs3": {"Vzz_1e21_V_per_m2": -7.66, "asymmetry": 0.14, "isotope": "133Cs", "quadrupole_coupling_size_MHz": 0.635, "highest_NQR_line_MHz": 0.136}, "Cs4": {"Vzz_1e21_V_per_m2": -4.35, "asymmetry": 0.68, "isotope": "133Cs", "quadrupole_coupling_size_MHz": 0.36, "highest_NQR_line_MHz": 0.073}, "Bi1": {"Vzz_1e21_V_per_m2": -59.9, "asymmetry": 0.91, "Vzz_axis": "at 52° to its shortest bond (to O)", "isotope": "209Bi", "quadrupole_coupling_size_MHz": 611, "highest_NQR_line_MHz": 94.6}, "Bi2": {"Vzz_1e21_V_per_m2": -58.2, "asymmetry": 0.94, "Vzz_axis": "at 54° to its shortest bond (to O)", "isotope": "209Bi", "quadrupole_coupling_size_MHz": 594, "highest_NQR_line_MHz": 91.4}, "O1": {"Vzz_1e21_V_per_m2": 9.43, "asymmetry": 0.32, "isotope": "17O", "quadrupole_coupling_size_MHz": 5.84, "highest_NQR_line_MHz": 1.72}, "O2": {"Vzz_1e21_V_per_m2": 8.7, "asymmetry": 0.2, "isotope": "17O", "quadrupole_coupling_size_MHz": 5.39, "highest_NQR_line_MHz": 1.6}, "O3": {"Vzz_1e21_V_per_m2": 8.83, "asymmetry": 0.26, "isotope": "17O", "quadrupole_coupling_size_MHz": 5.46, "highest_NQR_line_MHz": 1.62}}}, "structure": {"cell": {"a": 10.449, "b": 6.966, "c": 8.296, "beta": 99.58}, "sites": [["Cs", "2a", 0, 0, 0], ["Cs", "2a", 0.0148, 0, 0.5197], ["Cs", "2a", 0.3318, 0, 0.3596], ["Cs", "2a", 0.6608, 0, 0.6415], ["Bi", "2a", 0.3617, 0, 0.8469], ["Bi", "2a", 0.6626, 0, 0.1901], ["O", "2a", 0.5621, 0, 0.9482], ["O", "4b", 0.072, 0.2776, 0.2812], ["O", "4b", 0.3747, 0.2191, 0.6907]], "relaxed_in": "r²SCAN+rVV10", "starting_structure": "a calculated one from the Open Quantum Materials Database"}, "ground_state": {"method": "r²SCAN+rVV10", "program": "dft", "energy_above_hull_meV_per_atom": 28, "magnetic_order": "none"}, "notes_on_the_results": {"notes": ["By Löwdin's projections, Bi1's p orbital along the axis of Vzz holds 0.86 electrons, and the two across it 0.60 each on average; Bi2's p orbital along the axis of Vzz holds 0.86 electrons, and the two across it 0.59 each on average. These counts move charge from anions to cations, so they compare only between sites with like neighbours, and to about 0.03 electron. In our tests such counts followed large changes of a gradient, but not always those of about 10%.", "Where the asymmetry is near 1, Vzz's sign and axis say little."]}, "run_times": {"this_property": ["r²SCAN+rVV10 single point with electric field gradients (11 atoms, 144 k-points, 800 eV cutoff): 51 s on 16 vCPUs (Intel Xeon).", "r²SCAN+rVV10 single point (11 atoms, 144 k-points): 18 s on 16 vCPUs (AMD EPYC).", "Together these used 18 vCPU-minutes."]}}